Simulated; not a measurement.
{"formula": "Zr6Rh5Pt", "space_group": "Immm", "property": "electric field gradients and quadrupole couplings", "method": {"name": "r²SCAN", "program": "dft", "known_error": "These runs use's own PAW data, which differ from the ground state's."}, "notes": ["The gradients are for atoms at rest. Vzz is the tensor's principal value of largest size. A coupling is the size of eQVzz/h, for the isotope's tabulated quadrupole moment Q (Stone, IAEA, INDC(NDS)-0833, 2021). A site's number counts its element's sites in the structure's order.", "Spin–orbit coupling is left out, which can move the gradients at and beside Pt. In our tests it moved some heavy elements' by next to nothing, and Bi's in Bi₂Se₃ by over half.", "We haven't compared a gradient at Pt with measurement, so the known error doesn't cover it."], "caution": "Some of these results are doubtful; see the notes after them.", "structure": {"cell": {"a": 4.59, "b": 6.621, "c": 14.16}, "sites": [["Zr", "4g", 0, 0.2511, 0], ["Zr", "8l", 0, 0.2472, 0.3339], ["Rh", "2b", 0, 0.5, 0.5], ["Rh", "4i", 0, 0, 0.1586], ["Rh", "4j", 0.5, 0, 0.3157], ["Pt", "2c", 0.5, 0.5, 0]], "relaxed_in": "r²SCAN", "starting_structure": "a calculated one from the Alexandria database"}, "values": {"sites": {"Zr1": {"Vzz_1e21_V_per_m2": 1.46, "asymmetry": 0.05, "isotope": "91Zr", "quadrupole_coupling_size_MHz": 6.21, "highest_NQR_line_MHz": 1.86}, "Zr2": {"Vzz_1e21_V_per_m2": 0.97, "asymmetry": 0.83, "isotope": "91Zr", "quadrupole_coupling_size_MHz": 4.11, "highest_NQR_line_MHz": 1.12}, "Rh1": {"Vzz_1e21_V_per_m2": -1.07, "asymmetry": 0.62}, "Rh2": {"Vzz_1e21_V_per_m2": -1.17, "asymmetry": 0.4}, "Rh3": {"Vzz_1e21_V_per_m2": 2.93, "asymmetry": 0.49}, "Pt": {"Vzz_1e21_V_per_m2": 2.95, "asymmetry": 0.15, "Vzz_axis": "along a"}}}, "ground_state": {"method": "r²SCAN", "program": "dft", "energy_above_hull_meV_per_atom": 101, "magnetic_order": "none"}, "notes_on_the_results": {"notes": ["By Löwdin's projections in the DFT code, Pt's d orbitals hold 8.93 electrons, and dxy + dx²−y² − (dxz + dyz)/2 − dz² is +0.01, with z along the axis of Vzz. These counts move charge from anions to cations, so they compare only between sites with like neighbours, and to about 0.03 electron. A positive imbalance makes Vzz more positive, but uneven p orbitals, which aren't counted, often outweigh it.", "The gradient at Pt is what is left of large parts that cancel.", "At Zr1, Zr2, Rh1, Rh2 and Rh3, a coarser mesh of k-points may change the gradient by up to a quarter, or by 0.04 × 10²¹ V/m² where it is small.", "Where the asymmetry is near 1, Vzz's sign and axis say little."]}, "run_times": {"this_property": ["r²SCAN single point with electric field gradients (12 atoms, 960 k-points): 4.2 min on 4 vCPUs (Intel Xeon).", "r²SCAN single point with electric field gradients on a coarser k-mesh as a check (12 atoms, 432 k-points): 77 s on 4 vCPUs (Intel Xeon).", "r²SCAN single point (12 atoms, 432 k-points): 15 s on 16 vCPUs (Intel Xeon).", "Together these used 26 vCPU-minutes."]}}